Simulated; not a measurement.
{"formula": "NaAgAs2O6", "space_group": "C2/c", "property": "effective masses", "method": {"name": "r²SCAN without spin–orbit coupling or phonons, as the bare bands' conductivity masses, averaged over each edge's carriers at 300 K", "program": "The DFT code and BoltzTraP2 26.3.1"}, "notes": ["A carrier's mass is the harmonic mean over directions.", "The distance to the next band is the least at one k-point, among the states within 0.1 eV of the edge.", "Coordinates of k are in the reciprocal axes of the conventional cell.", "The remaining notes are on the crystal's structure and ground state.", "r²SCAN puts Cu's and Ag's filled d levels too high, so such a compound's gap is typically 0.8 to 1.5 eV too narrow, and can close."], "caution": "Some of these results are doubtful; see the notes after them.", "values": {"electron_mass_mₑ": 0.45, "electron_masses_by_direction_mₑ": {"normal to the ab plane": 0.36, "along a": 0.52, "along b": 0.52}, "electron_density_of_states_mass_mₑ": 0.45, "effective_density_of_conduction_states_at_300_K_per_cm3": 7.6e+18, "conduction_bottom_at": "Γ", "distance_to_the_next_conduction_band_eV": 1.59, "hole_mass_mₑ": 8.8, "hole_masses_by_direction_mₑ": {"at 12° from [10−1]": 4.6, "at 27° from [101]": 9.8, "along b": 45}, "hole_density_of_states_mass_mₑ": 8.9, "effective_density_of_valence_states_at_300_K_per_cm3": 6.7e+20, "valence_top_at": "zone-boundary point k = (1, 0, 0)", "distance_to_the_next_valence_band_eV": 0.0}, "structure": {"cell": {"a": 10.705, "b": 9.994, "c": 5.275, "beta": 104}, "sites": [["Na", "4e", 0, 0.1008, 0.25], ["Ag", "4e", 0, 0.7202, 0.25], ["As", "8f", 0.2139, 0.4101, 0.2528], ["O", "8f", 0.1286, 0.0808, 0.6677], ["O", "8f", 0.1388, 0.2685, 0.1598], ["O", "8f", 0.1475, 0.4692, 0.5089]], "relaxed_in": "r²SCAN", "starting_structure": "a calculated one from the Alexandria database"}, "ground_state": {"method": "r²SCAN", "program": "dft", "energy_above_hull_meV_per_atom": 18, "magnetic_order": "none"}, "notes_on_the_results": {"notes": ["The gap of these bands, 1.71 eV, is well under HSE06's with spin–orbit coupling, 2.95, so their edges may be other states than the real ones, or have other shapes."], "on_the_method": {"known_error": "We have no test on bands as narrow as its holes', whose masses depend strongly on the functional, and whose real carriers often hop as small polarons."}}, "run_times": {"this_property": ["r²SCAN single point with band energies, 5 runs (20 atoms, 40 k-points): from 12 s (bands at 60 k-points) to 32 s (bands at 320 k-points) on 16 vCPUs (Intel Xeon), summing to 1.9 min.", "r²SCAN single point with band energies (20 atoms, 40 k-points, bands at 5 k-points): 13 s on 4 vCPUs (Intel Xeon).", "BoltzTraP2, band interpolation and Boltzmann transport (20 atoms, 3 bands, 509 irreducible k-points): 25 s on 4 vCPUs (AMD EPYC).", "Together these used 33 vCPU-minutes."]}}